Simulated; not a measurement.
{"formula": "K2SrInAs2", "space_group": "Pmc2_1", "property": "Bader charges", "method": {"name": "r²SCAN+rVV10, with Bader's analysis of the density", "program": "our DFT code", "known_error": "In our tests on over 100 crystals, our DFT code's and VASP's mean charges of an element differed by 0.01 e in the median, and by about 0.3 e at most, in perchlorates, where our DFT code's match a calculation with all the electrons."}, "notes": ["Sites are numbered by element in the order of the structure's list, and are given only where an element's atoms differ by 0.05 e or more.", "A Bader charge is not an oxidation state: in a salt it's usually smaller, and in an alloy it also counts how the atoms share the space.", "Our own script averages the atoms' charges, and gives any maximum of the density on a bond between two like atoms of a non-metal or metalloid to those atoms.", "Electrons between the atoms, as in an electride, count as an atom's unless the density has a maximum there."], "caution": "The crystal's structure or ground state is in some doubt; see the notes after the results.", "structure": {"cell": {"a": 4.456, "b": 9.322, "c": 8.716}, "sites": [["K", "2a", 0, 0.1831, 0], ["K", "2b", 0.5, 0.0829, 0.3168], ["Sr", "2a", 0, 0.4501, 0.3976], ["In", "2b", 0.5, 0.3068, 0.7066], ["As", "2a", 0, 0.1618, 0.6004], ["As", "2b", 0.5, 0.4165, 0.1266]], "relaxed_in": "r²SCAN+rVV10", "starting_structure": "a calculated one from the Alexandria database"}, "values": {"mean_charges_e": {"K": 0.72, "Sr": 1.41, "In": 0.17, "As": -1.51}, "charges_of_unlike_sites_e": {"As1": -1.42, "As2": -1.6}, "mean_basin_volumes_Å3": {"K": 23.1, "Sr": 21.0, "In": 29.6, "As": 42.2}}, "ground_state": {"method": "r²SCAN+rVV10", "program": "our DFT code", "energy_above_hull_meV_per_atom": 45, "magnetic_order": "none"}, "notes_on_the_results": {"notes": ["The remaining notes are on the crystal's structure and ground state.", "The crystal's relaxation moved far from the starting structure."]}, "run_times": {"this_property": ["Our DFT code, r²SCAN+rVV10 single point with Bader charges (12 atoms, 240 k-points): 41 s on 16 vCPUs (Intel Xeon)."]}}